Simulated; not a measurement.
{"formula": "CdIn2S4", "space_group": "Fd-3m", "property": "phonon spectrum", "method": {"name": "harmonic phonons by finite displacements in r²SCAN", "program": "The DFT code for the forces and phonopy 4.13 for the interpolation, with our own scripts for the force constants and sums", "known_error": "In our tests of r²SCAN on insulators without moments, the highest optical frequency at Γ, without any longitudinal shift, was typically 1.3% from the measured one (91 crystals) and the entropy at 298 K 1.2% (62), with nine in ten within about 6 and 4%, but one soft polar mode was 30% too low."}, "notes": ["The force constants are from frozen waves at 3 distinct wavevectors, on a superlattice that is at least 15 Å across.", "The LO–TO splitting is from Born charges and ε∞ found by perturbation theory with r²SCAN.", "The sums over the modes are given whether or not the crystal survives to each temperature, and leave out anharmonicity and thermal expansion.", "An instability between the calculated wavevectors could be missed, as could a weak one to a uniform strain.", "The Debye temperature is that of a Debye spectrum with the same mean frequency, and can lie far from the usual one, which rests on the sound waves.", "The dispersion's lines are in the reciprocal axes of the conventional cell, and run from Γ up to the wave that doubles the primitive cell. A point with * is interpolated, which is least sure for the lowest branches, and can make a real mode imaginary. At ζ = 0 the longitudinal modes have their shift for that direction.", "The remaining notes are on the crystal's structure and ground state.", "The gap in r²SCAN is typically 20 to 30% too narrow, by our tests."], "caution": "The crystal's structure or ground state is in some doubt; see the notes after the results.", "values": {"has_imaginary_modes": false, "highest_frequency_cm-1": 358, "optical_frequencies_at_gamma_cm-1": [54, 54, 54, 70, 70, 70, 82, 82, 92, 92, 92, 170, 170, 170, 172, 172, 172, 186, 186, 187, 211, 211, 211, 225, 225, 225, 238, 238, 238, 275, 275, 297, 297, 297, 301, 301, 301, 354, 358], "frequencies_at_zone_boundary_cm-1": {"L": [39, 39, 52, 52, 52, 74, 74, 78, 79, 79, 90, 118, 118, 120, 130, 146, 146, 172, 179, 179, 192, 211, 211, 213, 214, 214, 230, 230, 252, 252, 257, 263, 263, 269, 294, 294, 297, 297, 315, 331, 352, 355], "X": [50, 50, 57, 57, 73, 73, 80, 80, 81, 81, 102, 102, 115, 115, 134, 134, 151, 151, 179, 179, 206, 206, 214, 214, 220, 220, 245, 245, 255, 255, 266, 266, 266, 266, 290, 290, 293, 293, 321, 321, 352, 352]}, "dispersion_cm-1": {"(ζ, 0, 0)": {"ζ = 0": [0, 0, 0, 54, 54, 54, 70, 70, 71, 82, 82, 92, 92, 92, 170, 170, 172, 172, 172, 172, 186, 186, 187, 211, 211, 225, 225, 225, 238, 238, 238, 263, 275, 275, 297, 297, 301, 301, 301, 330, 354, 358], "ζ = 1/2*": [38, 38, 54, 54, 61, 64, 73, 77, 78, 78, 80, 97, 97, 104, 157, 157, 160, 174, 174, 183, 188, 188, 209, 215, 215, 222, 222, 235, 247, 247, 251, 265, 269, 270, 294, 294, 300, 300, 308, 326, 353, 357], "ζ = 1": [50, 50, 57, 57, 73, 73, 80, 80, 81, 81, 102, 102, 115, 115, 134, 134, 151, 151, 179, 179, 206, 206, 214, 214, 220, 220, 245, 245, 255, 255, 266, 266, 266, 266, 290, 290, 293, 293, 321, 321, 352, 352]}, "(ζ, ζ, 0)": {"ζ = 0": [0, 0, 0, 54, 54, 54, 70, 70, 71, 82, 82, 92, 92, 92, 170, 170, 172, 172, 172, 172, 186, 186, 187, 211, 211, 225, 225, 225, 238, 238, 238, 263, 275, 275, 297, 297, 301, 301, 301, 330, 354, 358], "ζ = 1/2*": [32, 54, 54, 58, 59, 72, 72, 75, 77, 79, 96, 100, 108, 118, 143, 146, 151, 169, 181, 189, 190, 196, 212, 213, 213, 219, 231, 238, 249, 251, 259, 263, 267, 268, 292, 294, 297, 297, 313, 329, 352, 355], "ζ = 1": [50, 50, 57, 57, 73, 73, 80, 80, 81, 81, 102, 102, 115, 115, 134, 134, 151, 151, 179, 179, 206, 206, 214, 214, 220, 220, 245, 245, 255, 255, 266, 266, 266, 266, 290, 290, 293, 293, 321, 321, 352, 352]}, "(ζ, ζ, ζ)": {"ζ = 0": [0, 0, 0, 54, 54, 54, 70, 70, 71, 82, 82, 92, 92, 92, 170, 170, 172, 172, 172, 172, 186, 186, 187, 211, 211, 225, 225, 225, 238, 238, 238, 263, 275, 275, 297, 297, 301, 301, 301, 330, 354, 358], "ζ = 1/4*": [24, 24, 53, 56, 56, 65, 74, 74, 76, 76, 80, 90, 104, 104, 161, 161, 161, 178, 178, 179, 181, 197, 197, 211, 211, 220, 228, 228, 243, 243, 248, 266, 271, 271, 295, 295, 300, 300, 307, 331, 353, 357], "ζ = 1/2": [39, 39, 52, 52, 52, 74, 74, 78, 79, 79, 90, 118, 118, 120, 130, 146, 146, 172, 179, 179, 192, 211, 211, 213, 214, 214, 230, 230, 252, 252, 257, 263, 263, 269, 294, 294, 297, 297, 315, 331, 352, 355]}}, "density_of_states": {"bin_width_cm-1": 20, "percent_of_modes": [0, 1, 9, 12, 4, 6, 3, 5, 4, 6, 10, 4, 8, 8, 9, 3, 3, 5]}, "mean_frequency_cm-1": 187, "mean_frequency_by_element_cm-1": {"Cd": 100, "In": 117, "S": 243}, "debye_temperature_of_the_mean_frequency_K": 358, "widest_gap_cm-1": 20, "branch_groups": [{"branches": 34, "range_cm-1": [0, 275], "kinetic_energy_percent": {"S": 49, "In": 34, "Cd": 17}}, {"branches": 6, "range_cm-1": [290, 331], "kinetic_energy_percent": {"S": 92}}, {"branches": 2, "range_cm-1": [351, 358], "kinetic_energy_percent": {"S": 97}}], "zero_point_energy_meV_per_atom": 34.7, "vibrational_free_energy_meV_per_atom": {"50 K": 34, "100 K": 30, "200 K": 11, "298 K": -18, "600 K": -149, "1000 K": -382}, "vibrational_entropy_J_per_K_mol_atoms": {"50 K": 4.1, "100 K": 11.4, "200 K": 23.9, "298 K": 32.7, "600 K": 49.4, "1000 K": 62.0}, "isochoric_heat_capacity_J_per_K_mol_atoms": {"50 K": 7.0, "100 K": 14.4, "200 K": 21.0, "298 K": 23.0, "600 K": 24.4, "1000 K": 24.8}, "isochoric_specific_heat_at_298_K_J_per_g_K": 0.342, "mean_on_site_force_constant_N_per_m": {"Cd": 86, "In": 122, "S": 121}, "rms_displacement_along_one_axis_at_298_K_Å": {"Cd": 0.112, "In": 0.107, "S": 0.098}, "rms_displacement_along_one_axis_at_0_K_Å": {"Cd": 0.043, "In": 0.041, "S": 0.051}}, "measured": ["Measured: Debye temperature 480 K (200 K, calorimetric, effective value from heat capacity at this temperature).", "Measured: heat capacity 166.8 J/(mol K) (300 K).", "Measured: heat capacity 166.8 J/(mol K), or 23.83 J/(K·mol of atoms) (300 K).", "Measured: highest zone-centre phonon 374 cm⁻¹ (spinel, 76 K, A1g, Raman).", "Measured: highest zone-centre phonon 366 cm⁻¹ (spinel, single crystal, Raman, A1g mode).", "Measured: highest zone-centre phonon 366 cm⁻¹ (spinel, 300 K, A1g, Raman).", "Measured: standard entropy 242.1 J/(mol K) (spinel, 298 K, heat capacity integration).", "Measured: standard entropy 34.59 J/(K·mol of atoms) (spinel, 298 K, heat capacity integration).", "Measured: standard entropy 242.1 J/(mol K), or 34.59 J/(K·mol of atoms) (spinel, 298 K, heat capacity integration)."], "structure": {"origin_choice": 2, "cell": {"a": 10.919}, "sites": [["Cd", "8a", 0.125, 0.125, 0.125], ["In", "16d", 0.5, 0.5, 0.5], ["S", "32e", 0.2595, 0.2595, 0.2595]], "relaxed_in": "r²SCAN", "starting_structure": "a measured one from the Crystallography Open Database"}, "ground_state": {"method": "r²SCAN", "program": "dft", "energy_above_hull_meV_per_atom": 0, "magnetic_order": "none"}, "notes_on_the_results": {"notes": ["The optical frequencies at Γ are without the shift of the longitudinal modes, which takes none above the highest.", "The zone's boundary is listed only where a wave doubles the cell. The softest mode there has 59% of its kinetic energy on In, 22% on S and 19% on Cd, and moves the atoms mostly across the wavevector. In moves furthest.", "The remaining notes are on the crystal's structure and ground state.", "Learned potentials relaxed some other structures of this formula and put them higher, and DFT didn't calculate them, so one may still be lower."]}, "run_times": {"this_property": ["r²SCAN single point, 5 runs (14 atoms, 4×4×4 k-mesh): 12 to 29 s each on 4 vCPUs (AMD EPYC), summing to 2.1 min.", "r²SCAN single point, 10 runs (28 atoms, 32 k-points): 16 to 21 s each on 16 vCPUs (AMD EPYC), summing to 3.1 min.", "r²SCAN DFPT permittivity and Born charges with their ground state (14 atoms, 4×4×4 k-mesh, further k-points of its own for the field's response): 18 s on 16 vCPUs (AMD EPYC).", "phonopy, phonon spectrum and thermal properties from given force constants (14 atoms): 2 s on 4 vCPUs (AMD EPYC).", "phonopy, phonon density of states from given force constants (14 atoms): 2 s on 4 vCPUs (AMD EPYC).", "phonopy, phonon dispersion from given force constants (14 atoms): 1 s on 4 vCPUs (AMD EPYC).", "Together these used 64 vCPU-minutes."]}}